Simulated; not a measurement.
{"formula": "K4AgPu3S8", "space_group": "C2/m", "property": "Bader charges", "method": {"name": "r²SCAN+rVV10, with Bader's analysis of the density", "program": "our DFT code", "known_error": "In our tests on over 100 crystals, our DFT code's and VASP's mean charges of an element differed by 0.01 e in the median, and by about 0.3 e at most, in perchlorates, where our DFT code's match a calculation with all the electrons."}, "notes": ["Sites are numbered by element in the order of the structure's list, and are given only where an element's atoms differ by 0.05 e or more.", "A Bader charge is not an oxidation state: in a salt it's usually smaller, and in an alloy it also counts how the atoms share the space.", "Our own script averages the atoms' charges, and gives any maximum of the density on a bond between two like atoms of a non-metal or metalloid to those atoms.", "Electrons between the atoms, as in an electride, count as an atom's unless the density has a maximum there.", "The values leave out spin–orbit coupling.", "The remaining notes are on the crystal's structure and ground state.", "A partly filled 5f shell has several states in r²SCAN, and a calculation can end in one that is up to 0.1 eV per atom above the lowest, with another gap and another ranking of the magnetic orders.", "r²SCAN puts the filled 5f levels of plutonium too high and the empty ones too low, which can close a gap, and then makes its magnetic order unreliable.", "r²SCAN+rVV10 can give a metal moments that are too large, or that the real one lacks, and can choose the wrong order."], "caution": "The crystal's structure or ground state is in some doubt; see the notes after the results.", "structure": {"cell": {"a": 13.961, "b": 8.159, "c": 8.563, "beta": 122.55}, "sites": [["K", "2a", 0, 0, 0], ["K", "2b", 0, 0.5, 0], ["K", "4e", 0.25, 0.25, 0], ["Ag", "2c", 0, 0, 0.5], ["Pu", "2d", 0, 0.5, 0.5], ["Pu", "4f", 0.25, 0.25, 0.5], ["S", "4i", 0.2421, 0, 0.7037], ["S", "4i", 0.2647, 0, 0.2947], ["S", "8j", 0.0196, 0.2583, 0.2972]], "relaxed_in": "r²SCAN+rVV10", "starting_structure": "a calculated one from the Alexandria database"}, "values": {"mean_charges_e": {"K": 0.8, "Ag": 0.5, "Pu": 1.93, "S": -1.19}, "charges_of_unlike_sites_e": {"S1": -1.17, "S2": -1.24, "S3": -1.17}, "mean_basin_volumes_Å3": {"K": 20.8, "Ag": 20.2, "Pu": 19.4, "S": 31.2}}, "ground_state": {"method": "r²SCAN+rVV10", "program": "our DFT code", "energy_above_hull_meV_per_atom": 33, "magnetic_order": "ferromagnetic", "kind_of_order_is_decided_in_this_method": false}, "notes_on_the_results": {"notes": ["The remaining notes are on the crystal's structure and ground state.", "The ground state's moments on plutonium are the spins alone, without the orbital moments that spin–orbit coupling brings. The real moments on plutonium, and their order, may be quite different, or they may vanish.", "The magnetic order is undecided, since the lowest states are too close to rank with confidence.", "Spin–orbit coupling takes the ground state's density of states at the Fermi level from 0.49 to 0.37 per eV per atom."]}, "run_times": {"this_property": ["Our DFT code, r²SCAN+rVV10 single point with Bader charges (16 atoms, 576 k-points, spin-polarised): 6.4 min on 32 vCPUs (AMD EPYC)."]}}